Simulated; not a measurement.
{"formula": "PbGd2Br2", "space_group": "P-3m1", "property": "magnetic ground state among collinear orders", "method": {"name": "r²SCAN+rVV10", "program": "dft", "known_error": "On compounds whose moments are Gd's in our tests, it told rightly whether a magnet has a net moment or is an antiferromagnet in 74 of 88, and gave a net moment to 14 of the 68 antiferromagnets. Its competing phases and elements may have used any of our builds. Put on one zero, their energies agreed within 0.13 meV per atom in nine of ten, but about one magnetic run in fifty ended in another state."}, "notes": ["The moments are spins alone, and a site's is that within a sphere whose radius is about 0.4 of its atom's shortest bond.", "The values with spin–orbit coupling rest on a further run, with no atom moved and the spins started along c. All the others leave it out.", "Without spin–orbit coupling, the gap in r²SCAN+rVV10 of a compound of Pb, Bi or Po can be far wider than the real one, as it is in PbTe and Bi₂Te₃.", "With spin–orbit coupling a gap in r²SCAN+rVV10 is usually too narrow, so it needn't be nearer the real one than the gap without."], "caution": "Some of these results are doubtful; see the notes after them.", "structure": {"cell": {"a": 4.34, "c": 9.833}, "sites": [["Pb", "1a", 0, 0, 0], ["Gd", "2d", "1/3", "2/3", 0.1804], ["Br", "2d", "1/3", "2/3", 0.6519]], "relaxed_in": "r²SCAN+rVV10", "starting_structure": "a calculated one from the Alexandria database"}, "values": {"magnetic_order": "antiferromagnetic", "kind_of_order_is_decided_in_this_method": true, "net_moment_μB_per_formula_unit": 0.0, "site_moments_μB": {"Gd": [7.08, -7.08]}, "with_spin_orbit": {"sizes_of_spin_moments_μB": {"Gd": 7.06}}, "without_it_on_the_same_k_points": {"sizes_of_spin_moments_μB": {"Gd": 7.08}}, "list_of_orders": [{"order": "the ground state's order (spins opposed in none of the bridged Gd–Gd pairs at 4.34 Å, all of the other Gd–Gd pairs at 4.34 Å and all of the Gd–Gd pairs at 6.76 Å)", "energy_meV_per_magnetic_atom": -19.7}, {"order": "spins opposed in none of the bridged Gd–Gd pairs at 4.34 Å, all of the other Gd–Gd pairs at 4.34 Å and none of the Gd–Gd pairs at 6.76 Å", "energy_meV_per_magnetic_atom": -19.7}, {"order": "spins opposed in 2/3 of the bridged Gd–Gd pairs at 4.34 Å, 1/3 of the other Gd–Gd pairs at 4.34 Å and 1/3 of the Gd–Gd pairs at 6.76 Å", "energy_meV_per_magnetic_atom": -18.5}, {"order": "parallel spins", "energy_meV_per_magnetic_atom": 0}]}, "ground_state": {"method": "r²SCAN+rVV10", "program": "dft", "energy_above_hull_meV_per_atom": 43}, "notes_on_the_results": {"notes": ["By their coarse meshes of k-points, the list's energies can be several meV off.", "Spins are opposed in 1/3 of the Gd–Gd pairs at 4.34 Å and in all at 6.14 Å. The spins form alternating (001) layers, 3.5 to 6.3 Å apart.", "This is the lowest state found from eight collinear starts. The list's distances and energies, per Gd, are from rougher runs with fewer k-points, on the structure relaxed from parallel spins. With the two compared states relaxed and with the full k-points, this state lies 18.9 meV per Gd below parallel spins. The list leaves out further states, from −18.4 up."]}}